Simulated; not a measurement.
{"formula": "KLaMgBr6", "space_group": "P-31c", "property": "relaxed structure and formation energy", "method": {"name": "r²SCAN+rVV10", "program": "dft"}, "notes": ["A learned potential took the relaxation's first steps, and DFT finished it. No distortion of lower symmetry was looked for, except any that an order of spins or orbitals brings, so the crystal may be unstable against one.", "The hull is built from a list of measured and predicted phases of these elements, in the same method. Most of those were relaxed by a learned potential and then loosely by DFT, which in a few left the potential's cell as it was.", "Our list of phases has no other structure of this formula, so none was compared.", "The gap of a halide in r²SCAN+rVV10 is typically 25 to 35% too narrow, by our tests."], "values": {"formation_energy_eV_per_atom": -1.981, "energy_above_hull_meV_per_atom": 68, "cohesive_energy_eV_per_atom": 3.74, "band_gap_eV": 4.44, "gap_is_direct": true, "least_direct_gap_eV": 4.44, "density_g_per_cm3": 3.62, "volume_Å3_per_atom": 34.76, "magnetic_order": "none", "dimensions_of_bonding": 3, "is_polar": false, "nearest_neighbours_Å": {"Mg–Br": 2.69, "La–Br": 2.94, "K–Br": 3.23}, "neighbours": {"K": "6 Br at 3.23 Å [KBr₆ octahedron]", "La": "6 Br at 2.94 Å [LaBr₆ octahedron, angles 79 to 95°]", "Mg": "6 Br at 2.69 Å [MgBr₆ octahedron, angles 88 to 95°]", "Br": "1 Mg at 2.69 Å, 1 La at 2.94 Å and 1 K at 3.23 Å"}, "lowest_mixture_of_other_formulas": [{"formula": "K2LaBr5", "space_group": "Pnma", "share_of_atoms": 0.444, "formation_energy_eV_per_atom": -2.177, "structure_is_from": "the Materials Project"}, {"formula": "MgBr2", "space_group": "P-3m1", "share_of_atoms": 0.333, "formation_energy_eV_per_atom": -1.71, "structure_is_from": "the Materials Project"}, {"formula": "LaBr3", "space_group": "P6_3/m", "share_of_atoms": 0.222, "formation_energy_eV_per_atom": -2.301, "structure_is_from": "the Materials Project"}], "energy_above_that_mixture_meV_per_atom": 68}, "structure": {"cell": {"a": 7.294, "c": 13.582}, "sites": [["K", "2b", 0, 0, 0], ["La", "2c", "1/3", "2/3", 0.25], ["Mg", "2d", "2/3", "1/3", 0.25], ["Br", "12i", 0.0272, 0.3798, 0.6331]], "relaxed_in": "r²SCAN+rVV10", "before_relaxation": {"source": "a calculated one from the Alexandria database", "space_group": "P-31c", "cell": {"a": 7.383, "c": 14.366}, "sites": [["K", "2b", 0, 0, 0], ["La", "2c", "1/3", "2/3", 0.25], ["Mg", "2d", "2/3", "1/3", 0.25], ["Br", "12i", 0.025, 0.3807, 0.6388]]}}, "notes_on_the_results": {"notes": ["Through its 6 Br, La shares edges with 3 Mg. Through its 6 Br, Mg shares edges with 3 La. That count leaves out K.", "The formation energy is relative to bcc K, double hcp La, hcp Mg and solid Br₂.", "No moments survive from a start with parallel spins.", "The band gap is direct, at a point near k = (0.24, 0, 0). The conduction bands are as low at Γ, to within 0.01 eV. Here k is in the reciprocal axes of the conventional cell."], "on_the_method": {"known_error": "On compounds with a large volume per atom in our tests, it missed measured formation enthalpies by 0.06 eV per atom and volumes by 1.7% on average. Its competing phases and elements may have used any of our builds. Put on one zero, their energies agreed within 0.13 meV per atom in nine of ten, but about one magnetic run in fifty ended in another state."}}, "run_times": {"relaxation_and_ground_state": ["The learned potential PET-MAD, first guess at the structure, which DFT may not use (18 atoms): 14 s on 4 vCPUs (AMD EPYC).", "r²SCAN+rVV10 single point (18 atoms, 18 k-points, spin-polarised): 41 s on 4 vCPUs (Intel Xeon).", "r²SCAN+rVV10 single point (18 atoms, 75 k-points): 7 s on 16 vCPUs (Intel Xeon).", "r²SCAN+rVV10 relaxation (18 atoms, 18 k-points, 7 steps): 13 s on 16 vCPUs (Intel Xeon).", "r²SCAN+rVV10 single point with band energies, 3 runs (18 atoms, 32 k-points): from 8 s (bands at 16 k-points) to 19 s (bands at 29 k-points) on 16 vCPUs (Intel Xeon), summing to 36 s.", "Together these used 19 vCPU-minutes."]}}